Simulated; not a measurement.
{"formula": "Rb2PdF6", "space_group": "Fm-3m", "property": "point defect", "of": {"defect": "Sr on Rb's site"}, "method": {"name": "HSE06 supercell at one k-point, with the atoms held where r²SCAN left them after a search in PBEsol, and corrected for its size", "program": "VASP 6.6.1, with our DFT code for the band gap and the permittivities, and pydefect 0.10.1 for the correction"}, "notes": ["Charges from +1 to −1 were calculated, in a supercell of 54 atoms whose images lie 10.5 Å apart. There, at one mean-value k-point, away from Γ, VASP relaxed ten defect structures with PBEsol, and then, with r²SCAN, the best at each charge that the defect held. A relaxation stops, often at its first step in the second functional, once it is predicted to gain under 4 meV more in the first or 8 meV in the second, and that gain is counted. One that runs out of steps may have up to 50 meV left. The size correction (after Kumagai and Oba) uses a static permittivity of 4.9.", "Only the nearest neighbours are listed, so longer bonds may be left out.", "In such a compound of Pd, HSE06's gap may be too wide as well as too narrow, and the levels' depths err with it.", "The remaining notes are on the crystal's structure and ground state.", "In our tests on compounds of Rh, Ir, Pd, Pt or Au with oxygen or a halogen, the gap in r²SCAN was typically 30 to 50% narrower than HSE06's, which may itself be too wide."], "caution": "Some of these results are doubtful; see the notes after them.", "values": {"host_band_gap_eV": 4.61, "stable_charges": [1, 0], "further_charges_may_be_stable": true, "transition_levels": [{"charges": "+1/0", "above_valence_band_eV": 3.36, "below_conduction_band_eV": 1.25}]}, "structure": {"cell": {"a": 8.538}, "sites": [["Rb", "8c", 0.25, 0.25, 0.25], ["Pd", "4a", 0, 0, 0], ["F", "24e", 0.2246, 0, 0]], "relaxed_in": "r²SCAN", "starting_structure": "a calculated one from the Materials Project"}, "ground_state": {"method": "r²SCAN", "program": "our DFT code", "energy_above_hull_meV_per_atom": 0, "magnetic_order": "none"}, "notes_on_the_results": {"notes": ["VASP then ran HSE06 on two of the defect's structures and on the perfect cell, with the atoms held. Those are the states that were stable in r²SCAN or might become so, and the hybrid hasn't tested any other charge. The valence-band top is the perfect cell's highest level, moved by r²SCAN's step from its k-point to the true top, and the gap of 4.6 eV is HSE06's by our DFT code.", "As the Fermi level rises through the gap, the defect's charge goes from +1 to 0. (+1/0) lies 3.36 eV above the valence-band top and 1.25 eV below the conduction-band bottom. No negative state was found to be stable in the gap (but no starting structure put a second electron into the first one's distortion).", "Counting from the valence-band top, the study from r²SCAN's energies, in the same gap, has (+1/0) at 2.24 eV. That study's energy at a charge of 0 isn't plain r²SCAN's, whose self-interaction tends to spread a carrier. The trapped electron's energy is taken from its orbital, as calculated in the same structure without that carrier.", "At a charge of +1, it has 12 F at 2.72 to 2.78 Å, where Rb had 12 F at 3.03 Å. At a charge of 0, with one unpaired electron and 67% of the atoms' spin on one Pd, it has 12 F at 2.48 to 3.05 Å, where Rb had 12 F at 3.03 Å, and lies 0.3 Å off the site.", "With self-interaction taken out, the study in r²SCAN traps an electron 2.37 eV from the conduction-band bottom, at a charge of 0. Methods can differ by half an eV or more on such a carrier, even on one structure.", "At a charge of −1 the extra electrons spread widely from each of the search's usual starting structures that settled in PBEsol, whose conduction band lies too low. A DX centre isn't ruled out.", "Another form of this crystal is 2 meV per atom lower, so this one may be unstable to a distortion that this supercell can't hold."], "on_the_method": {"known_error": "Twenty donors' levels were 0.13 eV from measured ones on average, but the eight deeper than 0.1 eV were 0.3 off and the worst 1.2."}}, "run_times": {"this_property": ["Our DFT code, r²SCAN single point (9 atoms, 4×4×4 k-mesh): 6 s on 4 vCPUs (AMD EPYC).", "Our DFT code, HSE06 single point (9 atoms, 4×4×4 k-mesh): 11 s on 16 vCPUs (AMD EPYC).", "Our DFT code, r²SCAN single point with band energies (9 atoms, 5×5×5 k-mesh, bands at 4 k-points): 7 s on 4 vCPUs (AMD EPYC).", "Our DFT code, r²SCAN DFPT Γ-point phonons, permittivity and Born charges with their ground state (9 atoms, 5×5×5 k-mesh, further k-points of its own for the field's response): 17 s on 16 vCPUs (AMD EPYC).", "pydefect, finite-size charge corrections, 19 runs: 2 to 3 s each on 4 vCPUs (AMD EPYC), summing to 40 s.", "Its runs, timed or not, include those on the perfect crystal, and the semilocal search for the defect's structures."]}}